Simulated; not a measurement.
{"formula": "KTl3(SeO3)2", "space_group": "C2/m", "property": "relaxed structure and formation energy", "method": {"name": "r²SCAN", "program": "our DFT code", "known_error": "On oxides and halides in our tests, it missed measured formation enthalpies by 0.07 eV per atom and volumes by 1% on average. Its competing phases and elements may have used any of our builds. Put on one zero, their energies agreed within 0.13 meV per atom in nine of ten, but about one magnetic run in fifty ended in another state."}, "notes": ["A learned potential took the relaxation's first steps, and DFT finished it. No distortion of lower symmetry was looked for, except any that an order of spins or orbitals brings, so the crystal may be unstable against one.", "The values with spin–orbit coupling rest on a further run, with no atom moved. All the others leave it out. In our tests on six compounds, our DFT code and VASP differed by 0.01 eV per atom on average in the coupling's effect on the formation energy.", "The hull is built from a list of measured and predicted phases of these elements, in the same method. Most of those were relaxed by a learned potential and then loosely by DFT, which in a few left the potential's cell as it was.", "Without spin–orbit coupling, which lowers free atoms of Tl, Pb, Bi and Po, the cohesive energy is too high.", "A label such as Tl1 counts that element's sites, in the structure's order.", "The formation energy is relative to bcc K, hcp Tl, trigonal Se and O₂ molecules.", "The gap in r²SCAN is typically 20 to 30% too narrow, by our tests.", "With spin–orbit coupling a gap in r²SCAN is usually too narrow, so it needn't be nearer the real one than the gap without."], "values": {"formation_energy_eV_per_atom": -1.077, "energy_above_hull_meV_per_atom": 12, "cohesive_energy_eV_per_atom": 3.51, "band_gap_eV": 3.09, "gap_is_direct": false, "least_direct_gap_eV": 3.16, "density_g_per_cm3": 6.33, "volume_Å3_per_atom": 19.8, "magnetic_order": "none", "formation_energy_with_spin_orbit_eV_per_atom": -1.033, "band_gap_with_spin_orbit_eV": 2.9, "least_direct_gap_with_spin_orbit_eV": 2.98, "dimensions_of_bonding": 3, "is_polar": false, "nearest_neighbours_Å": {"Se–O": 1.69, "K–O": 2.64, "Tl–O": 2.64}, "neighbours": {"K": "6 O (2 at 2.64 and 4 at 2.87 Å) [KO₆ octahedron, angles 69 to 111°]", "Tl1": "6 O (2 at 2.79 and 4 at 2.89 Å) [TlO₆ octahedron, angles 69 to 111°]", "Tl2": "4 O (2 at 2.64 and 2 at 2.91 Å) [TlO₄, all to one side, with angles of 55, 76, 79 and 112°; 2 more O at 3.21 Å]", "Se": "3 O (1 at 1.69 and 2 at 1.71 Å) [SeO₃ trigonal pyramid]", "O1": "1 Se at 1.69 Å, 1 K at 2.64 Å and 1 Tl at 2.79 Å", "O2": "1 Se at 1.71 Å, 3 Tl (1 at 2.64, 1 at 2.89 and 1 at 2.91 Å) and 1 K at 2.87 Å"}, "shortest_distances_of_other_pairs_Å": {"Tl–Tl": 3.59, "K–Tl": 3.65}, "lowest_mixture_of_other_formulas": [{"formula": "Tl2SeO3", "space_group": "P2_1/c", "share_of_atoms": 0.75, "formation_energy_eV_per_atom": -0.916, "structure_is_from": "OQMD"}, {"formula": "K2SeO3", "space_group": "P-3", "share_of_atoms": 0.25, "formation_energy_eV_per_atom": -1.605, "structure_is_by_analogy": true}], "energy_above_that_mixture_meV_per_atom": 12}, "structure": {"cell": {"a": 11.19, "b": 5.934, "c": 7.308, "beta": 101.67}, "sites": [["K", "2a", 0, 0, 0], ["Tl", "2c", 0, 0, 0.5], ["Tl", "4i", 0.3284, 0, 0.3479], ["Se", "4i", 0.3361, 0, 0.8418], ["O", "4i", 0.1835, 0, 0.8223], ["O", "8j", 0.1388, 0.2742, 0.2911]], "relaxed_in": "r²SCAN", "before_relaxation": {"source": "a calculated one, made by putting other elements into a structure from the Materials Project or the Crystallography Open Database and relaxing it with the learned potential PET-OMat", "space_group": "C2/m", "cell": {"a": 11.481, "b": 6.086, "c": 7.506, "beta": 99.12}, "sites": [["K", "2a", 0, 0, 0], ["Tl", "2c", 0, 0, 0.5], ["Tl", "4i", 0.323, 0, 0.3482], ["Se", "4i", 0.3306, 0, 0.8365], ["O", "4i", 0.1793, 0, 0.8075], ["O", "8j", 0.136, 0.2753, 0.2893]]}}, "notes_on_the_results": {"notes": ["Through its 6 O, Tl1 shares edges with 2 Tl, and corners with 4 Tl (Tl–O–Tl 76°) and 6 Se. Through its 4 O, Tl2 shares edges with 3 Tl and 1 Se, and corners with 2 Tl (Tl–O–Tl 76°) and 2 Se. Through its 3 O, Se shares an edge with 1 Tl, and corners with 5 Tl. That count leaves out K.", "Another structure of this formula, one from OQMD in space group P-3m1, lies 4 meV per atom above the crystal, which counts as a tie, and its volume is about 2% larger.", "No moments survive from a start with parallel spins.", "The band gap is indirect, from the zone-boundary point k = (1, 0, 0) to a point near k = (0.67, 0.17, −0.04). At their nearest, the two edges' k-points lie 0.27 Å⁻¹ apart. The least direct gap lies at a point near k = (0.75, 0.17, 0.01). Here k is in the reciprocal axes of the conventional cell."]}, "run_times": {"relaxation_and_ground_state": ["The learned potential PET-MAD, first guess at the structure, which DFT may not use (12 atoms): 13 s on 4 vCPUs (Intel Xeon).", "Our DFT code, r²SCAN single point (12 atoms, 48 k-points, spin-polarised): 6 s on 4 vCPUs (AMD EPYC 9R45).", "Our DFT code, r²SCAN relaxation (12 atoms, 48 k-points, 8 steps): 39 s on 4 vCPUs (Intel Xeon Platinum 8259CL).", "Our DFT code, r²SCAN relaxation (12 atoms, 180 k-points, 2 steps): 10 s on 16 vCPUs (AMD EPYC).", "Our DFT code, r²SCAN single point with band energies (12 atoms, 48 k-points, bands at 107 k-points): 7 s on 16 vCPUs (Intel Xeon).", "Our DFT code, r²SCAN single point with band energies, 2 runs (12 atoms, 48 k-points): 15 s (bands at 30 k-points) and 18 s (bands at 44 k-points) on 4 vCPUs (Intel Xeon).", "Our DFT code, r²SCAN single point (12 atoms, 30 k-points): 10 s on 4 vCPUs (Intel Xeon).", "Our DFT code, r²SCAN+SOC single point with band energies, 2 runs (12 atoms, 30 k-points): 8 s (bands at 12 k-points) and 15 s (with a search for the band edges over many further k-points) on 16 vCPUs.", "Together these used 17 vCPU-minutes."]}}